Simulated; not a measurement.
{"series": "CCC*, on the clean faces of conductors", "what_changes": "the face", "about": "These values are gathered from the members' own records, and the series may have further members that aren't given here. A pair of members is compared in the methods that have both. The methods disagree on it if two put it in opposite orders, each by more than any stated margin, and it's otherwise too close to tell if one is within that margin. Signs are counted likewise. A percentage is null where the mean size is within the margin. Agreement between methods doesn't show that they're right.", "quantities": [{"quantity": "the energy of 3 CH4(g) → CCC* + 6 H2(g), in eV", "methods_and_checks": ["Plane-wave PAW DFT. rev-vdW-DF2 made the structures and vibrations, from starts that learned potentials proposed, and r²SCAN+rVV10, optB88-vdW and RPBE are single points on those structures. optB88-vdW is close kin to rev-vdW-DF2, so their agreement shows little, and RPBE has no dispersion, so it binds large fragments too weakly. A star marks what is adsorbed. Each fragment is alone in its cell on a clean face, where a film that grows is crowded and rough. Energies are electronic, with no zero-point energy unless they say so. Against 9 binding energies of H, O and small molecules on Ru, Rh and Ir, derived from measurements, the mean absolute error was 0.33 eV (29% of the mean size) in rev-vdW-DF2, 0.49 (43%) in r²SCAN+rVV10, 0.33 (29%) in optB88-vdW and 0.29 (25%) in RPBE. In rev-vdW-DF2, all of them were too strong. RPBE's error is mostly that of NH₃ and two alkanes, which it binds too weakly or not at all. In rev-vdW-DF2, 7 differences between them of over 0.2 eV (0.61 on average) were 25% off, and 100% had the right sign. So rev-vdW-DF2 missed our pass mark (0.2 eV and 25%, with differences under 50% off and 85% right in sign). Trends between faces are barely tested. No measured case had a halogen, a precursor or a large ligand, or was on Mo or a compound. No measured case had B, Si, P, a bare cluster or a C–C scission, and the error in an energy of formation grows with each atom."], "members": [{"member": "Al₃Sc(111)", "rev-vdW-DF2": 5.0, "r²SCAN+rVV10": 5.58, "optB88-vdW": 4.82, "RPBE": 5.9}, {"member": "Al₃Ta(110)", "rev-vdW-DF2": 4.41, "r²SCAN+rVV10": 4.9, "optB88-vdW": 4.28, "RPBE": 5.29}, {"member": "Al₃Ti(110)", "rev-vdW-DF2": 4.12, "r²SCAN+rVV10": 4.62, "optB88-vdW": 3.96, "RPBE": 5.04}, {"member": "C54-TiSi₂(111)", "note": "It moves an atom of the slab by 0.86 Å, so it doesn't simply lie on the face as that was cut.", "rev-vdW-DF2": 4.91, "r²SCAN+rVV10": 5.71, "optB88-vdW": 4.92, "RPBE": 6.1}, {"member": "CoAl(110)", "note": "It has a moment, but r²SCAN+rVV10 would make the whole slab a magnet. So that method ran without spin, and its energy includes rev-vdW-DF2's change with spin, of -0.00 eV. It had the program's warning on its electronic state: unconfirmed state.", "rev-vdW-DF2": 4.99, "r²SCAN+rVV10": 5.37, "optB88-vdW": 5.05, "RPBE": 5.87}, {"member": "CoSi(100)", "rev-vdW-DF2": 5.83, "r²SCAN+rVV10": 6.23, "optB88-vdW": 5.88, "RPBE": 6.86}, {"member": "CoSi₂(110)", "rev-vdW-DF2": 5.49, "r²SCAN+rVV10": 5.88, "optB88-vdW": 5.49, "RPBE": 6.38}, {"member": "CoSi₂(111)", "note": "It moves an atom of the slab by 1.05 Å, so it doesn't simply lie on the face as that was cut.", "rev-vdW-DF2": 6.39, "r²SCAN+rVV10": 6.97, "optB88-vdW": 6.42, "RPBE": 7.24}, {"member": "CsCl-type RuSi(110)", "rev-vdW-DF2": 6.23, "r²SCAN+rVV10": 6.76, "optB88-vdW": 6.3, "RPBE": 7.3}, {"member": "D0₂₃-ZrAl₃(110)", "rev-vdW-DF2": 4.27, "r²SCAN+rVV10": 4.78, "optB88-vdW": 4.13, "RPBE": 5.12}, {"member": "Ir(111)", "rev-vdW-DF2": 5.52, "r²SCAN+rVV10": 5.87, "optB88-vdW": 5.68, "RPBE": 6.49}, {"member": "Ir(211)", "rev-vdW-DF2": 4.48, "r²SCAN+rVV10": 4.79, "optB88-vdW": 4.64, "RPBE": 5.48}, {"member": "IrAl(110)", "rev-vdW-DF2": 6.14, "r²SCAN+rVV10": 6.59, "optB88-vdW": 6.17, "RPBE": 6.89}, {"member": "IrSi(011)", "rev-vdW-DF2": 6.32, "r²SCAN+rVV10": 6.83, "optB88-vdW": 6.38, "RPBE": 7.22}, {"member": "MnP-type RhSi(011)", "rev-vdW-DF2": 6.48, "r²SCAN+rVV10": 7.12, "optB88-vdW": 6.44, "RPBE": 7.37}, {"member": "Mo(110)", "rev-vdW-DF2": 3.25, "r²SCAN+rVV10": 3.59, "optB88-vdW": 3.34, "RPBE": 4.17}, {"member": "Mo(111)", "note": "In DFT 1 of its 4 starts didn't stay whole, and the lowest of those became cyclo[CCC]*, so this minimum may be a high and short-lived one, whose energy is no guide to how strongly the face binds it.", "rev-vdW-DF2": 3.77, "r²SCAN+rVV10": 4.14, "optB88-vdW": 3.87, "RPBE": 4.74}, {"member": "Mo(321)", "rev-vdW-DF2": 3.08, "r²SCAN+rVV10": 3.48, "optB88-vdW": 3.28, "RPBE": 4.15}, {"member": "Mo₃Si(110)", "rev-vdW-DF2": 5.51, "r²SCAN+rVV10": 6.12, "optB88-vdW": 5.5, "RPBE": 6.53}, {"member": "Mo₅Si₃(110)", "rev-vdW-DF2": 5.01, "r²SCAN+rVV10": 5.53, "optB88-vdW": 4.99, "RPBE": 5.81}, {"member": "NbSi₂(10-12)", "note": "It moves an atom of the slab by 0.91 Å, so it doesn't simply lie on the face as that was cut.", "rev-vdW-DF2": 4.2, "r²SCAN+rVV10": 4.74, "optB88-vdW": 4.13, "RPBE": 5.18}, {"member": "Ni(111)", "rev-vdW-DF2": 5.28, "r²SCAN+rVV10": 5.83, "optB88-vdW": 5.34, "RPBE": 6.31}, {"member": "NiAl(110)", "rev-vdW-DF2": 6.15, "r²SCAN+rVV10": 6.54, "optB88-vdW": 6.08, "RPBE": 7.1}, {"member": "NiSi(111)", "rev-vdW-DF2": 5.31, "r²SCAN+rVV10": 5.63, "optB88-vdW": 5.32, "RPBE": 6.34}, {"member": "NiSi₂(111)", "rev-vdW-DF2": 6.78, "r²SCAN+rVV10": 7.39, "optB88-vdW": 6.65, "RPBE": 7.45}, {"member": "PtSi(011)", "note": "It moves an atom of the slab by 0.86 Å, so it doesn't simply lie on the face as that was cut.", "rev-vdW-DF2": 6.6, "r²SCAN+rVV10": 7.09, "optB88-vdW": 6.5, "RPBE": 7.41}, {"member": "Rh(111)", "rev-vdW-DF2": 5.15, "r²SCAN+rVV10": 5.47, "optB88-vdW": 5.28, "RPBE": 6.14}, {"member": "Rh(211)", "rev-vdW-DF2": 4.35, "r²SCAN+rVV10": 4.65, "optB88-vdW": 4.52, "RPBE": 5.45}, {"member": "RhAl(110)", "rev-vdW-DF2": 6.5, "r²SCAN+rVV10": 7.07, "optB88-vdW": 6.49, "RPBE": 7.49}, {"member": "Ru(0001)", "rev-vdW-DF2": 4.31, "r²SCAN+rVV10": 4.67, "optB88-vdW": 4.45, "RPBE": 5.29}, {"member": "Ru(10-11)", "rev-vdW-DF2": 3.75, "r²SCAN+rVV10": 4.1, "optB88-vdW": 3.96, "RPBE": 4.75}, {"member": "Ru(10-15)", "rev-vdW-DF2": 3.87, "r²SCAN+rVV10": 4.27, "optB88-vdW": 4.01, "RPBE": 4.9}, {"member": "RuAl(100)", "rev-vdW-DF2": 6.39, "r²SCAN+rVV10": 7.14, "optB88-vdW": 6.22, "RPBE": 7.03}, {"member": "RuAl(110)", "rev-vdW-DF2": 4.77, "r²SCAN+rVV10": 5.09, "optB88-vdW": 4.86, "RPBE": 5.67}, {"member": "TaSi₂(10-12)", "note": "It moves an atom of the slab by 0.9 Å, so it doesn't simply lie on the face as that was cut.", "rev-vdW-DF2": 4.28, "r²SCAN+rVV10": 4.8, "optB88-vdW": 4.22, "RPBE": 5.27}, {"member": "TiSi(210)", "rev-vdW-DF2": 4.86, "r²SCAN+rVV10": 5.49, "optB88-vdW": 4.84, "RPBE": 5.83}, {"member": "ZrSi₂(021)", "rev-vdW-DF2": 4.61, "r²SCAN+rVV10": 5.15, "optB88-vdW": 4.54, "RPBE": 5.54}, {"member": "tetragonal MoSi₂(112)", "note": "It moves distant atoms of the slab by up to 0.52 Å, so its energy may include a change of the face itself.", "rev-vdW-DF2": 5.19, "r²SCAN+rVV10": 5.63, "optB88-vdW": 5.11, "RPBE": 6.04}, {"member": "tetragonal WSi₂(112)", "note": "It moves distant atoms of the slab by up to 0.5 Å, so its energy may include a change of the face itself.", "rev-vdW-DF2": 5.26, "r²SCAN+rVV10": 5.66, "optB88-vdW": 5.19, "RPBE": 6.13}, {"member": "γ-TiAl(110)", "rev-vdW-DF2": 3.64, "r²SCAN+rVV10": 4.12, "optB88-vdW": 3.62, "RPBE": 4.69}, {"member": "δ-Ni₂Si(100)", "rev-vdW-DF2": 6.29, "r²SCAN+rVV10": 6.8, "optB88-vdW": 6.29, "RPBE": 7.02}, {"member": "η₂-CuAl(001)", "rev-vdW-DF2": 6.53, "r²SCAN+rVV10": 7.2, "optB88-vdW": 6.36, "RPBE": 7.35}, {"member": "θ-CuAl₂(001)", "note": "It moves an atom of the slab by 0.86 Å, so it doesn't simply lie on the face as that was cut.", "rev-vdW-DF2": 5.52, "r²SCAN+rVV10": 6.08, "optB88-vdW": 5.24, "RPBE": 6.14}, {"member": "θ-CuAl₂(101)", "note": "It moves an atom of the slab by 0.89 Å, so it doesn't simply lie on the face as that was cut.", "rev-vdW-DF2": 5.82, "r²SCAN+rVV10": 6.38, "optB88-vdW": 5.67, "RPBE": 6.69}], "agreement": {"margin": 0.05, "all methods but RPBE": {"on_each_member's_sign": {"agree": 44, "disagree": 0}, "on_each_pair's_order": {"agree": 856, "disagree": 39, "too_close_to_tell": 51}}, "all methods": {"on_each_member's_sign": {"agree": 44, "disagree": 0}, "on_each_pair's_order": {"agree": 843, "disagree": 48, "too_close_to_tell": 55}}, "r²SCAN+rVV10 against rev-vdW-DF2": {"on_each_member's_sign": {"agree": 44, "disagree": 0}, "on_each_pair's_order": {"agree": 881, "disagree": 17, "too_close_to_tell": 48}, "mean_difference": 0.483, "mean_absolute_difference_as_percent_of_the_mean_size": 9.4, "mean_absolute_difference_in_changes_between_members_as_percent_of_their_mean_size": 11.9}, "optB88-vdW against rev-vdW-DF2": {"on_each_member's_sign": {"agree": 44, "disagree": 0}, "on_each_pair's_order": {"agree": 891, "disagree": 11, "too_close_to_tell": 44}, "mean_difference": -0.00409, "mean_absolute_difference_as_percent_of_the_mean_size": 1.8, "mean_absolute_difference_in_changes_between_members_as_percent_of_their_mean_size": 11.6}, "RPBE against rev-vdW-DF2": {"on_each_member's_sign": {"agree": 44, "disagree": 0}, "on_each_pair's_order": {"agree": 883, "disagree": 16, "too_close_to_tell": 47}, "mean_difference": 0.922, "mean_absolute_difference_as_percent_of_the_mean_size": 17.9, "mean_absolute_difference_in_changes_between_members_as_percent_of_their_mean_size": 11.6}}}]}